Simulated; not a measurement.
{"formula": "CaAl2", "space_group": "Fd-3m", "property": "relaxed structure and ground state", "method": {"name": "PBE", "program": "dft", "in_general": "The crystal is relaxed with density functional theory in a plane-wave PAW code, using PBE, a GGA functional, with spin. DFT starts from a learned potential's guess (PET-MAD or PET-OMat) where that lies near the starting structure, and from the starting structure too where the guess goes far. A few collinear magnetic orders are tried wherever a moment survives, and the relaxation keeps the starting symmetry unless such an order lowers it. All this is at 0 K, for perfectly ordered crystals, without zero-point energy, spin–orbit coupling, a Hubbard U or long-range dispersion forces."}, "values": {"volume_Å3_per_atom": 21.45, "density_g_per_cm3": 2.43, "formation_energy_eV_per_atom": -0.331, "band_gap_eV": 0.0, "magnetic_order": "none"}, "structure": {"origin_choice": 2, "cell": {"a": 8.014}, "sites": [["Ca", "8a", 0.125, 0.125, 0.125], ["Al", "16d", 0.5, 0.5, 0.5]], "relaxed_in": "PBE", "starting_structure": "a measured one from the Crystallography Open Database", "before_relaxation": {"space_group": "Fd-3m", "origin_choice": 2, "cell": {"a": 8.02}, "sites": [["Ca", "8a", 0.125, 0.125, 0.125], ["Al", "16d", 0.5, 0.5, 0.5]]}}, "measured": ["Measured at an unlisted temperature: a = 8.020 Å (Zeitschrift für Kristallographie 100, 540, 1939; COD 1010450). Cells that old were often given in kX units, and so may be 0.2% too short. The relaxed volume is 0.2% smaller."], "notes_on_the_results": {"notes": ["Relaxed CaAl₂: space group Fd-3m, 6 atoms in the primitive cell, 21.45 Å³ per atom, 2.43 g/cm³", "Neighbours: Ca has 12 Al at 3.32 Å and 4 Ca at 3.47 Å. Al has 6 Al at 2.83 Å and 6 Ca at 3.32 Å [icosahedron].", "Formation energy: −0.331 eV per atom, from fcc Ca (space group Fm-3m) and fcc Al (space group Fm-3m).", "Magnetism: no moments. No lower state came from starting with parallel or opposed spins.", "Band gap (PBE): none, so it is a metal. The density of states at the Fermi level, averaged over about 0.1 eV, is 0.45 per eV per atom."]}, "run_times": {"this_calculation": ["PBE single point, 9 runs: from 1 s (6 atoms, 6×6×6 k-mesh, light settings) to 8 s (12 atoms, 108 k-points, spin-polarised, light settings) on 4 vCPUs, summing to 34 s.", "PBE relaxation (6 atoms, 7×7×7 k-mesh, 4 steps): 4 s on 4 vCPUs (AMD EPYC).", "PBE single point with band energies (6 atoms, 7×7×7 k-mesh, bands at 72 k-points): 2 s on 4 vCPUs (AMD EPYC).", "Together these used 2.7 vCPU-minutes."]}}